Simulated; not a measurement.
{"formula": "Rb2Ac2ZrS6", "space_group": "C2/m", "property": "refractive index and optical absorption", "method": {"name": "r²SCAN+rVV10 by independent particles, moved to HSE06's gap, without excitons, local fields, phonons or spin–orbit coupling", "program": "dft", "known_error": "In our tests on 54 crystals with direct gaps over 1.2 eV, it missed the refractive index measured below the gap by 3% on average, while Abbe numbers were about a quarter too high, and absorption near the edge was often only half the measured."}, "notes": ["The onsets share the error of HSE06's gap. In our tests on 150 semiconductors to which it gave 1 to 4 eV, HSE06 missed the measured gap by 0.3 eV on average, and was up to about 1 eV too narrow in ionic ones.", "Coordinates of k are in the reciprocal axes of the conventional cell.", "The remaining notes are on the crystal's structure and ground state.", "The gap in r²SCAN+rVV10 is typically 20 to 30% too narrow, by our tests."], "structure": {"cell": {"a": 7.363, "b": 12.475, "c": 8.076, "beta": 107.66}, "sites": [["Rb", "4g", 0, 0.1709, 0], ["Ac", "4h", 0, 0.3348, 0.5], ["Zr", "2c", 0, 0, 0.5], ["S", "4i", 0.225, 0, 0.3071], ["S", "8j", 0.2132, 0.1497, 0.6927]], "relaxed_in": "r²SCAN+rVV10", "starting_structure": "a calculated one from the Alexandria database"}, "values": {"refractive_index_at_long_wavelengths": 2.15, "electronic_permittivity": 4.64, "refractive_index_at_589_nm": 2.28, "refractive_index_at_589_nm_by_polarisation": {"perpendicular to the ab plane": 2.15, "along a": 2.34, "along b": 2.34}, "birefringence_at_long_wavelengths": 0.151, "birefringence_at_589_nm": 0.198, "abbe_number": 11, "onset_of_direct_absorption_at_1_per_μm_eV": 3.46, "onset_above_band_gap_eV": 0.2, "onset_of_direct_absorption_at_10_per_μm_eV": 3.58, "direct_absorption_at_589_nm_per_μm": 0, "efficiency_of_an_ideal_solar_cell_0.5_μm_thick_by_direct_absorption_percent": 1.4}, "ground_state": {"method": "r²SCAN+rVV10", "program": "dft", "energy_above_hull_meV_per_atom": 75, "magnetic_order": "none"}, "notes_on_the_results": {"notes": ["Every transition is moved up by 0.63 eV, which makes the least direct gap 3.26 eV, as in HSE06. That is also its band gap.", "The transition across r²SCAN+rVV10's least direct gap, at the zone-boundary point k = (0, 1, 0), is forbidden or nearly so: its Kane energy 2|p|²/m is under 0.01 eV. The first transition at that point whose mean Kane energy is 1 eV or more lies 0.20 eV higher.", "Some polarisation reaches 1 per μm at 3.44 eV, and at 3.58 eV all of them do, a spread of 0.14 eV. The first polarisation lies along b and the last nearly perpendicular to the ab plane, 90° apart.", "Up to 10 eV, the mean ε₂, smoothed by 0.1 eV, has 5 peaks, of which the lowest in energy and the most prominent are 7.4 at 3.9 eV, 5.7 at 6.9 eV, 5.7 at 7.6 eV and 5.1 at 9.0 eV."]}, "run_times": {"this_property": ["HSE06 single point with band energies (11 atoms, 24 k-points, bands at 4 k-points): 19 s on 16 vCPUs (Intel Xeon).", "r²SCAN+rVV10 single point with independent-particle optics, 2 runs (11 atoms, 48 k-points): 46 s (1 k-point for the optics, 55 empty bands) and 9.7 min (91 empty bands, k·p interpolation between the k-points) on 4 vCPUs (Intel Xeon).", "Together these used 47 vCPU-minutes."]}}